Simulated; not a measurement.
{"formula": "TiO2", "space_group": "C2/m", "property": "point defect", "of": {"defect": "S on O's site", "site": ["O", "4i", 0.133, 0, 0.5036]}, "method": {"name": "DD-RSH-CAM supercell at one k-point, with the atoms held where r²SCAN left them after a search in PBEsol, and corrected for its size", "program": "VASP 6.6.1, with our DFT code for the band gap and the permittivities, and pydefect 0.10.1 for the correction", "known_error": "This sort of defect wasn't checked systematically, but donors' levels deeper than 0.1 eV were 0.4 eV from measured ones on average, and anion vacancies' 0.2 eV."}, "notes": ["No charge more positive than +4 was calculated, though it may reach one, so a level may be missing. An electron that might trap itself beside it wasn't sought. Only the nearest neighbours are listed, so longer bonds may be left out.", "The remaining notes are on the crystal's structure and ground state.", "In a wide-gap oxide of Ti, V, Nb, Ta, Mo or W, the gap in r²SCAN is typically 0 to 15% below the measured edge of absorption, by our tests."], "caution": "Some of these results are doubtful; see the notes after them.", "structure": {"cell": {"a": 12.187, "b": 3.733, "c": 6.561, "beta": 107.01}, "sites": [["Ti", "4i", 0.1007, 0, 0.2097], ["Ti", "4i", 0.1944, 0, 0.7827], ["O", "4i", 0.0583, 0, 0.8705], ["O", "4i", 0.133, 0, 0.5036], ["O", "4i", 0.264, 0, 0.1531], ["O", "4i", 0.3615, 0, 0.7942]], "relaxed_in": "r²SCAN", "starting_structure": "a calculated one from the Materials Project"}, "values": {"host_band_gap_eV": 5.48, "stable_charges": [4, 2, 0], "further_charges_may_be_stable": true, "transition_levels": [{"charges": "+4/+2", "above_valence_band_eV": 2.96, "below_conduction_band_eV": 2.52}, {"charges": "+2/0", "above_valence_band_eV": 3.29, "below_conduction_band_eV": 2.19}]}, "ground_state": {"method": "r²SCAN", "program": "our DFT code", "energy_above_hull_meV_per_atom": 0, "magnetic_order": "none"}, "notes_on_the_results": {"notes": ["Charges from +4 to −2 were calculated, in a supercell of 96 atoms whose images lie 9.9 Å apart. There, at one mean-value k-point, away from Γ, VASP relaxed 23 defect structures with PBEsol, and then, with r²SCAN, the best at each charge that the defect held. A relaxation stops, often at its first step in the second functional, once it is predicted to gain under 4 meV more in the first or 8 meV in the second, and that gain is counted. One that runs out of steps may have up to 50 meV left. The size correction (after Kumagai and Oba) uses a static permittivity of 26 to 32 by axis. Of three sites it is on the one that is lowest at a charge of 0, by 0.49 and 0.66 eV in PBEsol. Its other charges were started only there, and on another site its levels may differ. Of the four sites that O has, only three were calculated.", "VASP then ran DD-RSH-CAM on five of the defect's structures and on the perfect cell, with the atoms held. Those are the states that were stable in r²SCAN or might become so, and the hybrid hasn't tested any other charge. The valence-band top is the perfect cell's highest level, moved by r²SCAN's step from its k-point to the true top, and the gap of 5.5 eV is DD-RSH-CAM's by our DFT code. DD-RSH-CAM's share of exact exchange falls from 100% at short range to 18% at long range, which is the inverse of the crystal's electronic permittivity, and is half way between at 0.3 Å. Where a band edge is made of d levels whose shell isn't full, DD-RSH-CAM's gap can be far too wide: by 1 to 3 eV in the monoxides from MnO to NiO (Liu et al., 2020, J. Phys.: Condens. Matter 32, 015502). In our tests it is 0.7 eV too wide in TiO₂, whose shell is empty, and in LiCoO₂, whose cobalt has no moment, it is 6.5 eV where HSE06 gives 4.2.", "As the Fermi level rises through the gap, the defect's charge goes from +4 to +2, then 0. (+4/+2) lies 2.96 eV above the valence-band top and 2.52 eV below the conduction-band bottom. It takes more than one electron at once (negative U), and there the charge +3 lies 0.26 eV higher. (+2/0) lies 3.29 eV above the valence-band top and 2.19 eV below the conduction-band bottom. It takes more than one electron at once (negative U), and there the charge +1 lies 0.31 eV higher. No negative state was found to be stable in the gap.", "Counting from the valence-band top, the study from r²SCAN's energies, in HSE06's gap of 4.4 eV, has (+4/+2) at 2.13 eV; (+2/0) at 2.61 eV. That puts (+4/+2) 2.24 eV and (+2/0) 1.77 eV below HSE06's conduction-band bottom.", "At a charge of 0, it has 2 Ti at 2.12 to 2.22 Å, where O had 2 Ti at 1.76 to 1.85 Å, and lies 0.4 Å off the site. At a charge of +2, it has 1 O at 1.68 Å, where O had 2 Ti at 1.76 to 1.85 Å (of which 2 Ti are now 2.51 Å away), and lies 1.3 Å off the site. At a charge of +4, it has 2 O at 1.62 to 1.66 Å, where O had 2 Ti at 1.76 to 1.85 Å (of which 2 Ti are now 2.88 to 2.95 Å away), and lies 1.7 Å off the site.", "At a charge of +3, DD-RSH-CAM leaves a force of 1.4 eV/Å, net of any in the perfect cell, on an atom of a localised state that misses being stable by 0.26 eV, so that state might gain up to some tenths of an eV by relaxing.", "Another form of this crystal is 2 meV per atom lower, so this one may be unstable to a distortion that this supercell can't hold."]}, "run_times": {"this_property": ["Our DFT code, r²SCAN DFPT permittivity and Born charges with their ground state (12 atoms, 72 k-points, further k-points of its own for the field's response): 15 s on 16 vCPUs (Intel Xeon).", "Our DFT code, RPA@r²SCAN dielectric matrix at one q-point with its ground state (12 atoms, 6 k-points, 1,281 empty bands, 150 eV screening cutoff): 19 s on 16 vCPUs (AMD EPYC).", "Our DFT code, DD-RSH-CAM single point (12 atoms, 36 k-points): 31 s on 16 vCPUs (AMD EPYC).", "Our DFT code, DD-RSH-CAM's screened stand-in single point with band energies (12 atoms, 36 k-points, bands at 6 k-points): 70 s on 16 vCPUs (AMD EPYC).", "Our DFT code, r²SCAN single point (12 atoms, 72 k-points): 7 s on 4 vCPUs (AMD EPYC).", "Our DFT code, HSE06 single point with band energies (12 atoms, 36 k-points, bands at 6 k-points): 52 s on 16 vCPUs (AMD EPYC).", "Our DFT code, r²SCAN single point with band energies (12 atoms, 135 k-points, bands at 4 k-points): 7 s on 4 vCPUs (AMD EPYC).", "Our DFT code, r²SCAN DFPT Γ-point phonons, permittivity and Born charges with their ground state (12 atoms, 72 k-points, further k-points of its own for the field's response): 17 s on 16 vCPUs (AMD EPYC).", "pydefect, finite-size charge corrections, 27 runs: 2 to 4 s each on 4 vCPUs (Intel Xeon), summing to 61 s.", "Its runs, timed or not, include those on the perfect crystal, and the semilocal search for the defect's structures."]}}